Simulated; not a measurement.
{"formula": "LaCeO2I2", "space_group": "P4mm", "property": "magnetic ground state among collinear orders", "method": {"name": "r²SCAN+rVV10", "program": "dft", "known_error": "On compounds of Ce, Yb and the actinides in our tests, it told rightly whether a magnet has a net moment or is an antiferromagnet in 29 of 41, and gave moments to 30 of 43 that have no magnetic order. Its competing phases and elements may have used any of our builds. Put on one zero, their energies agreed within 0.13 meV per atom in nine of ten, but about one magnetic run in fifty ended in another state."}, "notes": ["The moments are spins alone, and a site's is that within a sphere whose radius is about 0.4 of its atom's shortest bond.", "The values with spin–orbit coupling rest on a further run, with no atom moved and the spins started along c. All the others leave it out. A small change in Ce's spin doesn't show that the coupling matters little.", "r²SCAN leaves the 4f electron of trivalent Ce at the Fermi level, which can make an insulator a metal. A partly filled 4f shell has several states in r²SCAN, and a calculation can end in one that is up to 0.1 eV per atom above the lowest.", "Beside the open 4f shell of trivalent Ce, Eu or Yb, the gap in r²SCAN+rVV10 usually opens at the 4f levels, and was 4 to 8 times too narrow in our tests on five oxides.", "The moment on Ce is the spin alone, without the orbital moment, which opposes the spin and is usually larger."], "caution": "Some of these results are doubtful; see the notes after them.", "structure": {"cell": {"a": 4.131, "c": 9.124}, "sites": [["La", "1a", 0, 0, 0], ["Ce", "1b", 0.5, 0.5, 0.2581], ["O", "2c", 0.5, 0, 0.131], ["I", "1a", 0, 0, 0.461], ["I", "1b", 0.5, 0.5, 0.7951]], "relaxed_in": "r²SCAN+rVV10", "starting_structure": "a calculated one from the Open Quantum Materials Database"}, "values": {"magnetic_order": "ferromagnetic", "kind_of_order_is_decided_in_this_method": false, "net_moment_μB_per_formula_unit": 1.0, "magnetisation_T": 0.075, "site_moments_μB": {"Ce": 0.94}, "with_spin_orbit": {"sizes_of_spin_moments_μB": {"Ce": 0.93}, "net_spin_moment_μB_per_formula_unit": 0.99}, "without_it_on_the_same_k_points": {"sizes_of_spin_moments_μB": {"Ce": 0.94}, "net_spin_moment_μB_per_formula_unit": 1.0}, "list_of_orders_from_another_structure_or_filling": [{"order": "spins opposed in half of the Ce–Ce pairs at 4.13 Å and all at 9.12 Å", "energy_meV_per_magnetic_atom": -0.1}, {"order": "spins opposed in half of the Ce–Ce pairs at 4.13 Å and none at 9.12 Å", "energy_meV_per_magnetic_atom": -0.1}, {"order": "parallel spins", "energy_meV_per_magnetic_atom": 0}, {"order": "spins opposed in none of the Ce–Ce pairs at 4.13 Å and all at 9.12 Å", "energy_meV_per_magnetic_atom": 0.0}, {"order": "spins opposed in all of the Ce–Ce pairs at 4.13 Å and none at 9.12 Å", "energy_meV_per_magnetic_atom": 0.1}]}, "ground_state": {"method": "r²SCAN+rVV10", "program": "dft", "energy_above_hull_meV_per_atom": 1}, "notes_on_the_results": {"notes": ["By their coarse meshes of k-points, the list's energies can be several meV off.", "The runs in the list of orders had another structure, spin state or filling of the orbitals than the ground state, so their energies don't measure the coupling of its spins.", "The magnetic order is undecided, since the lowest states are too close to rank with confidence. One of them has opposed spins and no net moment, and the values are for another.", "No state is clearly lower than this one, of those found from 17 collinear starts. The list's distances and energies, per Ce, are from rougher runs with fewer k-points, on one structure close to the final one. With the two compared states relaxed and with the full k-points, the best other state lies 0.1 meV per Ce lower. That is so slight that parallel spins are shown by convention. In the rougher runs, an opposed order at +2.2 meV per Ce has a gap in r²SCAN+rVV10 that is 0.20 eV wider than parallel spins'. The list leaves out further states, from +2.2 up.", "Parallel spins gain 229 meV per Ce on leaving the crystal's symmetry, under which the electrons share a degenerate level's orbitals equally. That comes from filling some of those orbitals rather than others, together with the distortion, and mostly from the filling if the atoms hardly move.", "Spin–orbit coupling, which the search of orders leaves out, splits an f shell's levels by itself, so the real crystal may gain nothing by distorting."]}}